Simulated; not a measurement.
{"formula": "Rb3TeSe2", "space_group": "P-62m", "property": "electric field gradients and quadrupole couplings", "method": {"name": "r²SCAN+rVV10", "program": "dft", "known_error": "In our tests on 74 crystals, 83 quadrupole couplings of various elements lay typically 10% from the measured ones, and within 25% four times in five, though small ones can be far off."}, "notes": ["The gradients are for atoms at rest. Vzz is the tensor's principal value of largest size. A coupling is the size of eQVzz/h, for the isotope's tabulated quadrupole moment Q (Stone, IAEA, INDC(NDS)-0833, 2021). A site's number counts its element's sites in the structure's order.", "Spin–orbit coupling is left out, which can move the gradients at and beside Te. In our tests it moved some heavy elements' by next to nothing, and Bi's in Bi₂Se₃ by over half.", "The remaining notes are on the crystal's structure and ground state.", "Without spin–orbit coupling, a narrow gap in r²SCAN+rVV10 of a compound of Sb, Te, Hg or Tl can be too wide as well as too narrow.", "With spin–orbit coupling a gap in r²SCAN+rVV10 is usually too narrow, so it needn't be nearer the real one than the gap without."], "caution": "Some of these results are doubtful; see the notes after them.", "values": {"sites": {"Rb1": {"Vzz_1e21_V_per_m2": -1.59, "asymmetry": 0.9, "Vzz_axis": "at right angles to c", "isotope": "87Rb", "quadrupole_coupling_size_MHz": 5.13, "highest_NQR_line_MHz": 2.89}, "Rb2": {"Vzz_1e21_V_per_m2": 0.81, "asymmetry": 0.08, "Vzz_axis": "at right angles to c", "isotope": "87Rb", "quadrupole_coupling_size_MHz": 2.63, "highest_NQR_line_MHz": 1.32}, "Te": {"Vzz_1e21_V_per_m2": 85.2, "asymmetry": 0.0}, "Se": {"Vzz_1e21_V_per_m2": 62.9, "asymmetry": 0.0}}}, "structure": {"cell": {"a": 9.498, "c": 6.314}, "sites": [["Rb", "3f", 0.3324, 0, 0], ["Rb", "3g", 0.6367, 0, 0.5], ["Te", "2e", 0, 0, 0.2798], ["Se", "4h", "1/3", "2/3", 0.1923]], "relaxed_in": "r²SCAN+rVV10", "starting_structure": "a calculated one from the Open Quantum Materials Database"}, "ground_state": {"method": "r²SCAN+rVV10", "program": "dft", "energy_above_hull_meV_per_atom": 35, "magnetic_order": "none"}, "notes_on_the_results": {"notes": ["Where the asymmetry is near 1, Vzz's sign and axis say little."]}, "run_times": {"this_property": ["r²SCAN+rVV10 single point with electric field gradients (12 atoms, 96 k-points): 20 s on 4 vCPUs (AMD EPYC)."]}}